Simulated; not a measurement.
{"formula": "Cs2SnI4Br2", "space_group": "C2/m", "property": "orbital make-up of the electronic states", "method": {"name": "r²SCAN+rVV10, with Löwdin's projections of the states", "program": "our DFT code", "known_error": "In our tests on 61 crystals, our DFT code and VASP agreed within 0.05 eV on a centre and 1 point on a share nine times in ten, but another choice of orbitals often changes a share by 10 to 60% of itself, and typically moves a centre by 0.1 eV, or by 0.3 for an early metal's d and 0.7 for a metal's p."}, "notes": ["Our DFT code projects the states on free atoms' orbitals, made orthogonal by Löwdin's method, and our own script averages over energy, so counts and shares are approximate.", "A shell's centre is the mean energy of the middle 80% of its filled states, over all its element's atoms, and its marks are the means around their 10% and 90% points. Its count includes its share of the bonds, so a formally empty shell has one too.", "Energies are from the valence-band top, and states are counted down to −17 eV. A shell may have gaps between its marks, so its centre is a mean and needn't be a level. Weight in a distant band can pull a mark far out, and the centre too.", "The shares of the highest filled and the lowest empty state are means over any states that are degenerate with them. Those within 0.3 eV can differ, since a flatter band nearby can outweigh that state.", "The rest of the states lies in shells that aren't named, such as most elements' outer s, or in no orbital, as between the atoms. Most metals' empty p shells aren't projected on, so their neighbours' counts and shares take in part of that weight.", "The empty d shell of Cs isn't projected on, so the other atoms' shares take in part of that weight.", "These states are calculated without spin–orbit coupling, which would split Br 4p, Cs 5p, I 5p and Sn 5p."], "caution": "The crystal's structure or ground state is in some doubt; see the notes after the results.", "structure": {"cell": {"a": 13.805, "b": 8.098, "c": 8.124, "beta": 126.07}, "sites": [["Cs", "4i", 0.2497, 0, 0.7597], ["Sn", "2a", 0, 0, 0], ["I", "8j", 0.0076, 0.2497, 0.2567], ["Br", "4i", 0.2372, 0, 0.2238]], "relaxed_in": "r²SCAN+rVV10", "starting_structure": "a calculated one from the Alexandria database"}, "values": {"filled_shells": {"Cs 5p": {"electrons_per_atom": 6.0, "centre_eV": -7.35, "lower_mark_eV": -7.4, "upper_mark_eV": -7.3}, "Sn 5s": {"electrons_per_atom": 1.3, "centre_eV": -7.51, "lower_mark_eV": -13.1, "upper_mark_eV": -6.7}, "Sn 5p": {"electrons_per_atom": 2.0, "centre_eV": null, "lower_mark_eV": null, "upper_mark_eV": -2.8}, "I 5p": {"electrons_per_atom": 5.4, "centre_eV": -1.39, "lower_mark_eV": -3.3, "upper_mark_eV": -0.5}, "Br 4p": {"electrons_per_atom": 5.5, "centre_eV": -1.88, "lower_mark_eV": -3.8, "upper_mark_eV": -0.8}}, "shares_within_0.3_eV_of_the_valence_band_top_percent": {"I 5p": 99, "the rest": 1}, "shares_within_0.3_eV_of_the_conduction_band_bottom_percent": {"I 5p": 40, "Sn 5s": 35, "Br 4p": 19, "Sn 5p": 1, "the rest": 6}, "shares_of_the_highest_filled_state_percent": {"I 5p": 100}, "shares_of_the_lowest_empty_state_percent": {"I 5p": 39, "Sn 5s": 36, "Br 4p": 19, "the rest": 7}}, "ground_state": {"method": "r²SCAN+rVV10", "program": "our DFT code", "energy_above_hull_meV_per_atom": 9, "magnetic_order": "none"}, "notes_on_the_results": {"notes": ["Part of Sn 5p lies far down, among the s bands, which pull its lower mark down to −12.9 eV, and can pull its centre too, which comes out at −5.23 eV, so neither is given as a value.", "The highest energy at which Cs 5p holds most of the states is −7.28 eV, and the next band begins 0.20 eV above that.", "The remaining notes are on the crystal's structure and ground state.", "In r²SCAN+rVV10, a gap as narrow as this crystal's is often half the real one, or less."]}, "run_times": {"this_property": ["Our DFT code, r²SCAN+rVV10 single point with density of states (9 atoms, 5×5×5 k-mesh, 10×10×10 k-mesh for the density of states): 81 s on 16 vCPUs (Intel Xeon)."]}}